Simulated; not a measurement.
{"formula": "Ba2NH", "space_group": "R-3m", "property": "point defect", "of": {"defect": "Sr on Ba's site"}, "method": {"name": "r²SCAN supercell at one k-point, searched from several starting structures in PBEsol, corrected for its size, and set against HSE06's band edges", "program": "VASP 6.6.1, with our DFT code for the band edges and the permittivity, and pydefect 0.10.1 for the correction"}, "notes": ["Charges from +4 to −2 were calculated, in a supercell of 48 atoms whose images lie 10.8 Å apart. There, at one mean-value k-point, away from Γ, VASP relaxed 24 defect structures with PBEsol, and then, with r²SCAN, the best at each charge that the defect held. A relaxation stops, often at its first step in the second functional, once it is predicted to gain under 4 meV more in the first or 8 meV in the second, and that gain is counted. One that runs out of steps may have up to 50 meV left. The size correction (after Kumagai and Oba) uses a static permittivity of 15 to 105 by axis.", "Each charge's spin was chosen at a k-point that splits degenerate levels, and in PBEsol unless another came close there, so a higher one may be the true one. An electron that might trap itself beside it wasn't sought. Only the nearest neighbours are listed, so longer bonds may be left out.", "The remaining notes are on the crystal's structure and ground state.", "A real form can lie above another if it is made at high pressure or temperature. DFT can also misrank two forms, as r²SCAN puts rutile above anatase, and hcp Co above bcc.", "The gap in r²SCAN is typically 20 to 30% too narrow, by our tests."], "caution": "Some of these results are doubtful; see the notes after them.", "values": {"host_band_gap_eV": 1.98, "stable_charges": null, "transition_levels": [{"charges": "+4/+3", "above_valence_band_eV": 0.55, "below_conduction_band_eV": 1.43}, {"charges": "+3/+2", "above_valence_band_eV": null, "below_conduction_band_eV": null}, {"charges": "+2/0", "above_valence_band_eV": null, "below_conduction_band_eV": null}], "formation_energy_with_fermi_level_at_valence_band_top_eV": {"+4": -2.79, "+3": -2.24, "+2": null, "0": -0.06}, "formation_energy_with_fermi_level_in_mid_gap_eV": -0.06, "growth_for_these_energies": {"favours_the_defect": "most", "chemical_potentials_from_elements_at_0_K_eV": {"Sr": -0.31, "Ba": -0.11}, "in_equilibrium_with": ["solid Sr₂NH from the Materials Project"]}, "unpaired_electrons": {"+4": 2, "+3": 1, "+2": 0, "0": 0}, "capture_of_a_carrier": {"charge_before": 4, "captures": "electron", "zero_phonon_line_eV": 1.43, "relaxation_energy_eV": 1.08, "mean_phonon_energy_meV": null, "huang_rhys_factor": null, "classical_barrier_to_nonradiative_capture_eV": null, "emission_peak_if_radiative_eV": null, "emission_width_at_300_K_eV": null}}, "structure": {"cell": {"a": 4.008, "c": 20.714}, "sites": [["Ba", "6c", 0, 0, 0.2609], ["N", "3a", 0, 0, 0], ["H", "3b", 0, 0, 0.5]], "relaxed_in": "r²SCAN", "starting_structure": "a measured one from the Crystallography Open Database"}, "ground_state": {"method": "r²SCAN", "program": "our DFT code", "energy_above_hull_meV_per_atom": 13, "magnetic_order": "none"}, "notes_on_the_results": {"notes": ["Aligned by the mean electrostatic potential, HSE06's valence-band top lies 0.47 eV below r²SCAN's, and its conduction-band bottom 0.20 eV above r²SCAN's, whose gap is 1.31 eV with the supercell's settings. Unless it is said below, a deep level stays put while those edges move, so its depth changes by that edge's shift.", "At a charge of 0, it has 3 N at 2.68 Å and 3 H at 2.85 Å, where Ba had 3 N at 2.76 Å and 3 H at 3.03 Å. At a charge of +3, with one unpaired electron and 73% of the atoms' spin on two N, it has 3 N at 2.51 to 3.07 Å and 3 H at 2.53 to 2.77 Å, where Ba had 3 N at 2.76 Å and 3 H at 3.03 Å, and lies 0.4 Å off the site, and one N atom has moved 3.0 Å off its site, and two N have formed a bond of 1.26 Å. At a charge of +4, with two unpaired electrons and 84% of the atoms' spin on two N, it has 3 H at 2.50 to 2.80 Å and 3 N at 2.56 to 2.59 Å, where Ba had 3 N at 2.76 Å and 3 H at 3.03 Å, and lies 0.7 Å off the site, and 2 N atoms have moved 1.3 to 1.5 Å off their sites, and two N have formed a bond of 1.27 Å.", "At a charge of +2 it or the atoms near it can rearrange, but the best such structure that was found misses being stable by 0.69 eV where it comes nearest: it has 3 N at 2.47 to 2.65 Å and 3 H at 2.55 to 2.94 Å, where Ba had 3 N at 2.76 Å and 3 H at 3.03 Å, and lies 0.5 Å off the site, and 2 N atoms have moved 1.4 to 1.7 Å off their sites, and two N have formed a bond of 1.33 Å.", "At a charge of +4 the defect can capture an electron from the conduction-band bottom, which frees 1.43 eV. The atoms then rearrange, by 9.9 amu^½ Å in mass-weighted distance, and give 1.08 eV to phonons, so the emission peaks at 0.35 eV. Of that relaxation, 0.28 eV is the correction for the cell's size, mostly for the ions' polarisation beyond it. The motion and its forces are only those within the cell. An atom moves by 1.5 Å or more, so that distance is too long if a like site lies nearer. By the forces that set off that motion, the phonons' mean energy is 49 meV, and so the Huang–Rhys factor is 22. That makes the band 0.54 eV wide at half its height in the cold, and 0.63 eV at 300 K. The two states' parabolas cross 0.03 eV up, which is the classical barrier to capture without light. Any error in HSE06's gap passes into these energies. One pair of parabolas doesn't describe so long a move, so the phonons' energy, the Huang–Rhys factor and the barrier can't be trusted. By these energies so much of what the capture frees goes to phonons that it would hardly give light, so its peak and width are only for information. In our tests in GaN, this method's emission peaks were 0.15 to 0.9 eV too low.", "Not every starting structure settled in the search for a distortion that traps a hole at a charge of 0, so a lower state at a charge of +1 may have been missed.", "The closed shell at a charge of +2 came out unstable beside a stable open one, from whose structure it wasn't started. So a lower form or spin of it may have been missed, and its energy and levels aren't settled.", "These numbers aren't settled, and are only for information. The charges that came out stable are +4, +3 and 0. With the Fermi level at the valence-band top, the formation energy came out at −0.82 eV at a charge of +2. Counted from the valence-band top, the runs put the level (+3/0) at 0.73 eV.", "With the Fermi level at the valence-band top, the formation energy is −0.24 eV at a charge of +1. By these runs that charge is never stable.", "H₂ and N₂ are taken as no richer than at 1000 K and 1 bar, and all else is at 0 K. With the Fermi level less than 0.75 eV above the valence-band top its energy is below zero, so it would form until it had pushed the Fermi level back. When neutral it costs about nothing, so it mixes freely with the host.", "The remaining notes are on the crystal's structure and ground state.", "The crystal lies 13 meV per atom above another structure of this formula, one from OQMD in space group P-3m1."], "on_the_method": {"known_error": "This sort of defect wasn't checked systematically, but donors' levels deeper than 0.1 eV were 0.4 eV from measured ones on average, and anion vacancies' 0.6 eV; formation energies were 0.5 eV off for Schottky and Frenkel pairs, nearly all in halides, and a like calculation of neutral oxygen vacancies was 0.8 eV off."}}, "run_times": {"this_property": ["Our DFT code, r²SCAN single point, 2 runs (4 atoms): 6 s (108 k-points) and 7 s (400 k-points) on 4 vCPUs (AMD EPYC).", "Our DFT code, HSE06 single point with band energies (4 atoms, 196 k-points, bands at 5 k-points): 43 s on 16 vCPUs (AMD EPYC).", "Our DFT code, r²SCAN single point with band energies (4 atoms, 196 k-points, bands at 4 k-points): 6 s on 4 vCPUs (AMD EPYC).", "Our DFT code, r²SCAN DFPT Γ-point phonons, permittivity and Born charges with their ground state (4 atoms, 196 k-points, further k-points of its own for the field's response): 27 s on 4 vCPUs (AMD EPYC).", "Our DFT code, r²SCAN DFPT Γ-point phonons with their ground state (4 atoms, 784 k-points): 12 s on 16 vCPUs (AMD EPYC).", "pydefect, finite-size charge corrections, 29 runs: 2 to 4 s each on 4 vCPUs (AMD EPYC), summing to 72 s.", "Its runs, timed or not, include those on the perfect crystal, and any on an element, but not those behind its hull of competing phases."]}}